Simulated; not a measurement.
{"formula": "PuPt", "space_group": "Cmcm", "property": "surface energy and work function", "of": {"face": "(0 1 0)", "termination": "Pu, with Pt at 0.52 Å beneath it as cut"}, "method": {"name": "r²SCAN on a slab", "program": "dft", "known_error": "In our r²SCAN tests on four faces of Fe and Ni, work functions were 0.25 to 1.0 eV too low, and Fe's mean surface energy matched measurement; other magnets' are untested."}, "notes": ["The slab was started in the crystal's magnetic order, and no other was tried at the face.", "Its f electrons can settle in other orbitals than the crystal's, which isn't checked directly. In our tests that moved a metal's surface energy by about 0.1 J/m², and made an oxide's far too high.", "The surface stress is rough: in our test on one face of a metal, it went from 0.8 to 1.9 N/m with the mesh and the thickness.", "The moments are sizes, for each element's outermost atoms, however deep those lie. Each is within a sphere whose radius is about 0.4 of its atom's shortest bond, so a change in that bond at the face changes the value by that alone.", "The cut breaks 11.7 Pu–Pt (2.96 Å) bonds per nm², for the two new faces together.", "The slab is bare and stoichiometric. A learned potential (PET-OMat) chose its cut and starting positions, from which r²SCAN relaxed it. A reconstruction may have been missed, and no other thickness was tried.", "The values leave out spin–orbit coupling.", "The remaining notes are on the crystal's structure and ground state.", "A partly filled 5f shell has several states in r²SCAN, and a calculation can end in one that is up to 0.1 eV per atom above the lowest, with another gap and another ranking of the magnetic orders. In our tests, r²SCAN's volumes for metals with moments on plutonium ran from 6% too small to 10% too large.", "The ground state's moments on plutonium are the spins alone, without the orbital moments that spin–orbit coupling brings. The real moments on plutonium, and their order, may be quite different, and in many such metals they vanish.", "DFT can miss strong correlation in the 5f bands of plutonium, so the real states at the Fermi level may be quite different.", "r²SCAN can give a metal moments that are too large, or that the real one lacks, and can choose the wrong order."], "caution": "The crystal's structure or ground state is in some doubt; see the notes after the results.", "structure": {"cell": {"a": 3.883, "b": 10.869, "c": 4.392}, "sites": [["Pu", "4c", 0, 0.1375, 0.25], ["Pt", "4c", 0, 0.4102, 0.25]], "relaxed_in": "r²SCAN", "starting_structure": "a calculated one from the Materials Project", "slab": {"atoms": 8, "thickness_A": 10.9, "surface_cell": {"a": 3.88, "b": 4.39, "gamma": 90.0}}}, "values": {"surface_energy_J_per_m2": 1.02, "work_function_eV": 2.66, "tensile_surface_stress_averaged_over_directions_N_per_m": 1.7, "outer_atoms_move_out_from_slab_middle_A": {"Pu": -0.01}, "moment_within_spheres_of_topmost_atoms_μB": {"Pu": 5.08}, "their_moment_within_spheres_in_the_crystal_μB": {"Pu": 4.89}}, "ground_state": {"method": "r²SCAN", "program": "dft", "energy_above_hull_meV_per_atom": 0, "magnetic_order": "antiferromagnetic", "kind_of_order_is_decided_in_this_method": false}, "notes_on_the_results": {"notes": ["The remaining notes are on the crystal's structure and ground state.", "The magnetic order is undecided, since the lowest states are too close to rank with confidence.", "Spin–orbit coupling takes the ground state's density of states at the Fermi level from 0.85 to 1.10 per eV per atom. So large a change may come from a sharp peak, and is then unreliable."]}, "run_times": {"this_property": ["The learned potential PET-OMat, first guess at the structure, which DFT may not use (8 atoms): 7 s on 4 vCPUs (Intel Xeon).", "The learned potential PET-OMat, screening and relaxations of candidate slabs, 3 runs (at most 96 atoms): from 23 s (1 face) to 2.0 min (13 faces) on 16 vCPUs (AMD EPYC), summing to 3.0 min.", "r²SCAN relaxation in a fixed cell (8 atoms, 90 k-points, spin-polarised, cell with vacuum, 4 steps): 23 min on 4 vCPUs (AMD EPYC 7R43).", "r²SCAN relaxation in a fixed cell (24 atoms, 40 k-points, spin-polarised, cell with vacuum, 4 steps): 51 min on 32 vCPUs (Intel Xeon).", "r²SCAN relaxation in a fixed cell, 2 runs (24 atoms, 36 k-points, spin-polarised, cell with vacuum): 19 min (3 steps) and 30 min (8 steps) on 16 vCPUs (Intel Xeon).", "r²SCAN single point, 4 runs (8 atoms, spin-polarised): from 87 s (1,050 k-points) to 4.1 min (182 k-points, cell with vacuum) on 16 vCPUs (Intel Xeon), summing to 9.6 min.", "r²SCAN single point, 3 runs (24 atoms, spin-polarised, cell with vacuum): from 41 min (70 k-points) to 81 min (65 k-points) on 32 vCPUs (Intel Xeon), summing to 2.9 h.", "r²SCAN relaxation in a fixed cell, with its SCF unconverged (24 atoms, 40 k-points, spin-polarised, cell with vacuum): 8.8 min on 16 vCPUs (Intel Xeon).", "r²SCAN single point, with its SCF unconverged, 3 runs (24 atoms, spin-polarised, cell with vacuum): from 12 min (70 k-points) to 16 min (65 k-points) on 16 vCPUs (Intel Xeon), summing to 41 min.", "Together these used 152 vCPU-hours.", "These runs were for 4 cuts of its faces together."]}}